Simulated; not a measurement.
{"what": "The passage of one H₂O molecule from the gas through monolayer h-BN with a four-atom hole (one N and its three neighbours) whose 6 rim atoms each carry one H.", "series": ["Gases through monolayer h-BN with a four-atom hole (one N and its three neighbours) whose 6 rim atoms each carry one H (the gas changes)", "H₂O through openings in monolayer h-BN (the opening changes)"], "method": "Plane-wave PAW DFT in VASP 6.6.1, with Gaussian smearing of 0.01 eV, and a correction of the energy for the cell's dipole. Structures, and every value that names no other method, are from r²SCAN+rVV10 on Γ alone, at its own lattice constant. Structures, paths and vibrations are on quicker settings (450 eV, coarser grids and softer datasets), and the values under energies are single points at 500 eV. At each minimum and top the next lower total moment was tried too. So was the next higher, if the free guest and the empty sheet have that much, if moments were opposed, or if the gap for turning a spin was under 1.2 eV. Where a low-lying state had two or more unpaired electrons on separate atoms, one start with those opposed was tried as well. The values of HSE06+D3(BJ), rev-vdW-DF2, RPBE+D3(0) are single points at those structures, from r²SCAN+rVV10's lowest spin state and any of another total within 0.4 eV, and not their own minima or saddles. D3 is added by the library dftd3, with no three-body term. The periodic cell is neutral, with one guest, and the sheet free-standing, with no substrate or field. Spin is collinear, with no spin–orbit coupling. Energies are static, with no zero-point or thermal terms, except where they say so.", "search": "The learned potential PET-MAD-S 1.6 proposed the structures. It relaxed the gas from 36 random places and turns within the sheet, each at a fixed height and within 2.7 Å of the defect's middle, and from ten above it. From 3 of the lowest of those in which the gas and the sheet stayed whole, it pulled the gas out to both sides, which gave 3 whole ways through. r²SCAN+rVV10 followed the lowest 2 unlike ones from end to end, by our own optimiser: each image was relaxed across the path, with a spring to its proposed place, and the saddles of any highest humps were then converged with no spring. A saddle's order was tested only in the gas's own vibrations. Minima were relaxed in r²SCAN+rVV10 with every atom free and the cell fixed. No way was tried on which the gas comes out in pieces or changes atoms with the sheet, and reactions weren't searched for, so a lower route or minimum may exist.", "lab_check": "This kind missed four of its five marks against measurements, in r²SCAN+rVV10, one of them only for want of two rates. The barriers out of bilayer silica's cage for Ar, Kr and Xe are 1% under, 11% over and 22% over those that we infer from release temperatures on Ru (Zhong et al., Adv. Funct. Mater. 29, 1806583), so their rise from Ar to Xe is 57% too steep. Ten wells on graphene are 19% deeper in all than values scaled from graphite's, and neon's twice as deep. Three wells' heights are within 4%. Of twelve measured limits on rates through perfect sheets, ten are met, and for two we have no rate. We found no measured barrier for a known vacancy, boundary or hole, so those are unchecked.", "known_errors": "The search can miss a lower path or minimum. Eight random cases were searched again, harder and from another seed: seven gave the same within 2 meV, and one a top 16% higher. In cells 1.8 times as large, three cases on graphene and h-BN had tops and wells within 7%. The other functionals are at the main one's lattice constant, so part of their spread is strain. In graphene and h-BN, RPBE gains about 0.8 eV for each Å by which the sheet's bonds lengthen in all, which can be most of a low barrier, and rev-vdW-DF2 a third of that. On the chalcogenides that turns the relaxations' noise into up to 0.01 eV, or all of helium's well. ", "definitions": "Energies count from the free, relaxed gas and the empty sheet, unless they say otherwise. The path runs from above the sheet to below it. A height is that of the gas's centre of mass over the sheet's middle plane, as that lies about the opening. A well is a minimum in which the gas is whole, and none of its atoms lies within 1.2 times their covalent radii's sum of one of the sheet's. A minimum that fails that test counts as bonded, but for a noble gas's. The energy that is simply called the well's is that of the lowest before the path's first hump, or where the faces are alike, of any deeper one after its last, whose mirror image would come first. One within the opening is any between the first and last humps, and can lie outside the sheet. The contacts are the shortest, and the tightest for the atoms' covalent radii, and needn't be whole shells. An element's widening is the mean move, away from the gas and within the sheet's plane, of its atom that is nearest to the gas and any up to 0.3 Å further. A tilt is the angle of the line from its O to the mean of its H from the upward normal.", "empty_sheet": {"cell": "B33N35H6", "lattice_constant_A": 2.498, "faces_are_alike": true, "widest_straight_channel_radius_to_the_nuclei_A": 1.78, "buckling_A": 1.87, "cell_moment_muB": 0, "gap_between_the_cells_levels_at_Γ_eV": {"r²SCAN+rVV10": 4.97, "HSE06+D3(BJ)": 5.49}, "about": "It was relaxed from the lowest form that an earlier search, in our DFT code, had found from starts near the plain cut. One whose atoms have hopped to other sites could be lower.", "largest_move_as_the_opening_relaxed_A": 1.53}, "free_gas": {"bonds_A": ["O–H 0.964", "O–H 0.964"], "moment_muB": 0}, "energies": {"top_over_the_free_gas_eV": {"r²SCAN+rVV10": 0.43, "HSE06+D3(BJ)": 0.59, "rev-vdW-DF2": 0.54, "RPBE+D3(0)": 0.58}, "well_over_the_free_gas_eV": {"r²SCAN+rVV10": -0.42, "HSE06+D3(BJ)": -0.36, "rev-vdW-DF2": -0.36, "RPBE+D3(0)": -0.33}, "top_over_the_well_eV": {"r²SCAN+rVV10": 0.85, "HSE06+D3(BJ)": 0.95, "rev-vdW-DF2": 0.9, "RPBE+D3(0)": 0.92}}, "agreement": {"top_over_the_free_gas": "The 4 functionals span 0.16 eV (37% of r²SCAN+rVV10's value), and agree on the sign.", "well_over_the_free_gas": "The 4 functionals span 0.090 eV (21% of r²SCAN+rVV10's value), and agree on the sign.", "note": "At the top the sheet's bonds are 0.11 Å longer in all than when it is empty. By a fit across our cases, that alone lowers RPBE+D3(0)'s value by about 0.1 eV, as the sheet isn't at its own lattice constant, so the spread here isn't that of the fully relaxed methods."}, "with_tighter_settings": {"about": "r²SCAN+rVV10's energies over the free guest and the empty sheet, in eV, repeated at 600 eV with a finer grid and most metals' harder datasets.", "well_before_the_top": {"usual": -0.423, "tighter": -0.423}, "top_of_the_path": {"usual": 0.43, "tighter": 0.429}}, "the_gas's_vibrations_per_cm": {"about": "Harmonic, with the sheet held still, and negative where imaginary. Those under about 100 are within the noise.", "free": [1612, 3812, 3924], "at_the_top": [280, 348, 386, 501, 757, 1620, 3561, 3780], "along_the_path": -104}, "what_zero_point_energy_would_add_to_the_top_eV": 0.117, "rates": {"about": "Passages a second through one opening, from the gas at 1 bar, by harmonic transition-state theory with no tunnelling: the prefactor times exp(−top/kT). The prefactor has the ideal gas's free energy, and its vibrations and zero-point energy, free and at the top, with the sheet held still and soft or imaginary modes taken as at least 50 cm⁻¹. It counts one saddle, however many alike there are, and assumes that the opening is empty, so it's rough, by a factor of ten or more. A method whose rate would exceed that at which the gas arrives at the channel is left out.", "at_25_C": {"the_gas's_entropy_J_per_mol_K": 189, "log10_of_arrivals_per_s": 8.6, "log10_of_the_prefactor_per_s": 3.0, "log10_of_the_rate_per_s": {"r²SCAN+rVV10": -4.2, "HSE06+D3(BJ)": -6.9, "rev-vdW-DF2": -6.1, "RPBE+D3(0)": -6.8}, "spread_in_decades": 2.7}, "at_400_C": {"the_gas's_entropy_J_per_mol_K": 217, "log10_of_arrivals_per_s": 8.4, "log10_of_the_prefactor_per_s": 3.9, "log10_of_the_rate_per_s": {"r²SCAN+rVV10": 0.7, "HSE06+D3(BJ)": -0.5, "rev-vdW-DF2": -0.2, "RPBE+D3(0)": -0.5}, "spread_in_decades": 1.2}}, "well_before_the_top": {"height_A": 1.78, "from_the_axis_A": 0.84, "tilt_degrees": 61, "own_bonds_A": ["O–H 0.965", "O–H 0.969"], "closest_contacts_A": ["O to H 2.08", "O to H 2.17", "H to B 2.49", "H to N 2.45"], "bader_charge_e": 0.01, "largest_move_of_a_sheet_atom_A": 0.24, "cell_moment_muB": 0, "gap_between_the_cells_levels_at_Γ_eV": {"r²SCAN+rVV10": 4.83, "HSE06+D3(BJ)": 5.32}}, "top_of_the_path": {"height_A": -0.02, "from_the_axis_A": 0.2, "tilt_degrees": 78, "own_bonds_A": ["O–H 0.975", "O–H 0.967"], "closest_contacts_A": ["H to H 1.78", "H to N 1.83", "O to H 1.86", "O to H 1.87", "H to B 2.24", "H to N 2.14", "H to B 2.27"], "bader_charge_e": -0.04, "widening_A": {"H": 0.04, "N": 0.0, "B": 0.07}, "largest_move_of_a_sheet_atom_A": 1.77, "cell_moment_muB": 0, "gap_between_the_cells_levels_at_Γ_eV": {"r²SCAN+rVV10": 4.97, "HSE06+D3(BJ)": 5.48}, "energy_of_deforming_the_sheet_alone_eV": 0.38}, "path": {"about": "In r²SCAN+rVV10 on the quicker settings, with the smearing's entropy. Here energies count from the first image, in which the gas is already near the sheet, at about -0.17 eV from the free gas. The images include the saddles that were climbed. The others are only roughly relaxed, on springs, and can lie a few per cent over those. Of two humps that mirror each other only one was climbed.", "images_height_A": [3.83, 2.97, 2.29, 1.7, 1.31, 0.66, -0.02, -1.26, -1.55, -2.14, -2.4, -2.4, -3.03, -3.45, -3.72, -3.76, -3.64, -3.37, -3.25, -3.09, -2.94, -2.72, -2.4, -1.86, -2.21, -2.93, -3.83], "images_eV": [0.0, -0.12, -0.19, -0.25, -0.09, 0.42, 0.57, 0.19, -0.1, -0.2, -0.16, -0.17, -0.07, -0.03, 0.0, 0.04, 0.04, 0.04, 0.06, 0.13, 0.27, 0.25, 0.02, -0.23, -0.19, -0.11, 0.02], "images_tilt_degrees": [20, 14, 24, 58, 90, 101, 78, 41, 76, 110, 134, 150, 165, 157, 129, 120, 104, 108, 113, 120, 142, 149, 151, 132, 149, 165, 168], "saddles": [{"height_A": -0.02, "eV": 0.57}], "other_paths_tops_eV": [0.57]}, "structures": {"about": "Cartesian positions in Å, from r²SCAN+rVV10, of the guest and then of 24 of the sheet's atoms about its way.", "cell": [[14.99, 0.0, 0.0], [-7.495, 12.982, 0.0], [0.0, 0.0, 14.0]], "empty": ["B -2.49 2.89 -0.25", "N -1.26 2.26 -0.65", "B 1.25 -3.62 0.21", "N 1.31 -2.20 0.04", "N 2.56 -0.04 -0.02", "B 0.00 2.96 -0.66", "N 1.26 2.32 -0.93", "B 2.53 -1.46 0.01", "B 3.76 0.72 -0.21", "B 2.51 2.92 -0.55", "N -3.77 -2.18 0.33", "B -3.75 0.71 0.25", "N -2.59 -0.04 0.66", "N -3.71 2.14 0.00", "B -1.27 -3.64 0.55", "N 0.00 -4.32 0.38", "B -2.56 -1.48 0.67", "N -1.39 -2.25 0.94", "H -0.58 -1.80 1.33", "H -1.76 0.47 0.91", "H -1.29 1.28 -0.89", "H 1.27 1.39 -1.31", "H 1.70 0.47 0.15", "H 0.45 -1.71 -0.14"], "well_before_the_top": ["O 0.12 0.77 1.81", "H 0.52 0.84 2.68", "H -0.02 1.68 1.50", "B -2.49 2.88 -0.20", "N -1.25 2.24 -0.54", "B 1.25 -3.61 0.25", "N 1.32 -2.19 0.13", "N 2.57 -0.03 0.08", "B 0.00 2.95 -0.64", "N 1.26 2.30 -0.87", "B 2.54 -1.46 0.07", "B 3.76 0.73 -0.16", "B 2.51 2.92 -0.53", "N -3.78 -2.19 0.28", "B -3.75 0.71 0.29", "N -2.62 -0.05 0.72", "N -3.71 2.15 0.06", "B -1.28 -3.63 0.56", "N 0.00 -4.32 0.40", "B -2.59 -1.48 0.68", "N -1.41 -2.26 0.97", "H -0.63 -1.78 1.39", "H -1.79 0.41 1.07", "H -1.27 1.25 -0.72", "H 1.27 1.33 -1.14", "H 1.73 0.44 0.39", "H 0.46 -1.67 0.03"], "top_of_the_path": ["O -0.03 -0.14 -0.12", "H -0.64 -0.90 -0.11", "H 0.82 -0.53 0.12", "B -2.51 2.91 0.22", "N -1.27 2.28 -0.08", "B 1.27 -3.63 -0.30", "N 1.40 -2.32 -0.90", "N 2.70 -0.13 -1.13", "B -0.02 2.96 -0.18", "N 1.22 2.29 -0.40", "B 2.62 -1.54 -0.84", "B 3.80 0.71 -0.68", "B 2.49 2.91 -0.43", "N -3.79 -2.18 0.43", "B -3.79 0.72 0.63", "N -2.65 -0.08 1.04", "N -3.75 2.16 0.44", "B -1.26 -3.62 0.31", "N 0.00 -4.28 0.01", "B -2.59 -1.49 0.82", "N -1.36 -2.28 0.85", "H -0.55 -1.92 1.34", "H -1.81 0.41 1.31", "H -1.22 1.29 -0.23", "H 1.15 1.30 -0.38", "H 1.92 0.31 -1.60", "H 0.58 -1.91 -1.31"]}, "run_times": ["r²SCAN+rVV10 relaxations of the perfect sheet's unit in VASP, at eight lattice constants (2 atoms): 412 s on 8 vCPUs (AMD EPYC).", "r²SCAN+rVV10 relaxation in VASP, with any trials of other spin states, 6 runs (74 to 77 atoms): 280 to 1,504 s each on 16 vCPUs (AMD EPYC).", "r²SCAN+rVV10 relaxation in VASP, with any trials of other spin states (3 atoms): 185 s on 8 vCPUs (AMD EPYC).", "a search for resting places and paths, by the learned potential PET-MAD-S 1.6 (77 atoms): 2,540 s on 8 vCPUs (AMD EPYC).", "r²SCAN+rVV10 relaxation of one image across its path, in VASP, 75 runs (77 atoms): 164 to 2,215 s each on 16 vCPUs (AMD EPYC, Intel Xeon).", "r²SCAN+rVV10 search for a saddle in VASP, with the guest's vibrations and any trials of other spin states there, 2 runs (77 atoms): 1,567 to 2,944 s each on 16 vCPUs (AMD EPYC).", "r²SCAN+rVV10 search for a saddle in VASP, which didn't settle (77 atoms): 3,465 s on 16 vCPUs (AMD EPYC).", "single points in VASP, with any trials of other spin states, by r²SCAN+rVV10, rev-vdW-DF2, RPBE+D3(0), 3 runs (74 to 77 atoms): 448 to 480 s each on 16 vCPUs (AMD EPYC).", "single points in VASP, with any trials of other spin states, by r²SCAN+rVV10, HSE06+D3(BJ), 3 runs (74 to 77 atoms): 251 to 331 s each on 32 vCPUs (AMD EPYC, Intel Xeon).", "single points in VASP, with any trials of other spin states, by r²SCAN+rVV10, 4 runs (3 to 77 atoms): 106 to 284 s each on 32 vCPUs (AMD EPYC, Intel Xeon).", "single points in VASP, with any trials of other spin states, by r²SCAN+rVV10 (74 atoms): 330 s on 16 vCPUs (Intel Xeon).", "the guest's vibrations by finite differences, in r²SCAN+rVV10, in VASP (3 atoms): 719 s on 8 vCPUs (AMD EPYC).", "single points in VASP, with any trials of other spin states, by r²SCAN+rVV10, rev-vdW-DF2, RPBE+D3(0) (3 atoms): 181 s on 8 vCPUs (AMD EPYC).", "single points in VASP, with any trials of other spin states, by r²SCAN+rVV10, HSE06+D3(BJ) (3 atoms): 128 s on 8 vCPUs (AMD EPYC).", "single points in VASP, with any trials of other spin states, by r²SCAN+rVV10 (3 atoms): 125 s on 8 vCPUs (AMD EPYC)."]}